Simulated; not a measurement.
{"formula": "YBi2IrO8", "space_group": "Cmmm", "property": "magnetic ground state among collinear orders", "method": {"name": "r²SCAN", "program": "The DFT code, and the DFT code for spin–orbit coupling, in r²SCAN's locally collinear form", "known_error": "On oxides and halides that come out as metals without a U in our tests, it told rightly whether a magnet has a net moment or is an antiferromagnet in 25 of 44, and gave moments to 32 of 38 that have no magnetic order. Its competing phases and elements may have used one too. Put on one zero, their energies agreed within 0.13 meV per atom in nine of ten, but about one magnetic run in fifty ended in another state."}, "notes": ["The moments are spins alone, and a site's is that within a sphere whose radius is about 0.4 of its atom's shortest bond. That holds only a third to three quarters of a 4d or 5d ion's spin.", "A label such as O2 counts that element's sites, in the structure's order.", "The values with spin–orbit coupling rest on a further run, with no atom moved and the spins started along c. All the others leave it out.", "Without a U, r²SCAN can turn an insulating oxide or halide with moments into a metal.", "The magnetic orders were compared without spin–orbit coupling, which is strong on Ir, and can change which is lowest.", "r²SCAN can give a metal moments that are too large, or that the real one lacks, and can choose the wrong order."], "caution": "Some of these results are doubtful; see the notes after them.", "values": {"magnetic_order": "antiferromagnetic", "kind_of_order_is_decided_in_this_method": true, "net_moment_μB_per_formula_unit": 0.0, "site_moments_μB": {"Bi": [0.03, -0.03], "Ir": [0.74, -0.74], "O2": [0.11, -0.11], "O3": [0.12, -0.12]}, "with_spin_orbit": {"sizes_of_spin_moments_μB": {"Ir": 0.62}}, "without_it_on_the_same_k_points": {"sizes_of_spin_moments_μB": {"Ir": 0.74}}, "list_of_orders": [{"order": "the ground state's order (spins opposed in all of the Ir–Ir pairs at 4.98 Å and all at 6.79 Å)", "energy_meV_per_magnetic_atom": -20}, {"order": "spins opposed in none of the Ir–Ir pairs at 4.98 Å and all at 6.79 Å", "energy_meV_per_magnetic_atom": -5.2}, {"order": "spins opposed in all of the Ir–Ir pairs at 4.98 Å and none at 6.79 Å", "energy_meV_per_magnetic_atom": -1.1}, {"order": "spins opposed in half of the Ir–Ir pairs at 4.98 Å and all at 6.79 Å", "energy_meV_per_magnetic_atom": -0.6}, {"order": "parallel spins", "energy_meV_per_magnetic_atom": 0}]}, "structure": {"cell": {"a": 7.023, "b": 7.095, "c": 6.79}, "sites": [["Y", "2a", 0, 0, 0], ["Bi", "4l", 0, 0.5, 0.2549], ["Ir", "2d", 0, 0, 0.5], ["O", "4i", 0, 0.3151, 0], ["O", "4j", 0, 0.2676, 0.5], ["O", "8o", 0.1832, 0, 0.2772]], "relaxed_in": "r²SCAN", "starting_structure": "a calculated one from the Alexandria database"}, "ground_state": {"method": "r²SCAN", "program": "The DFT code, and the DFT code for spin–orbit coupling, in r²SCAN's locally collinear form", "energy_above_hull_meV_per_atom": 100}, "notes_on_the_results": {"notes": ["By their coarse meshes of k-points, the list's energies can be several meV off.", "The crystal's relaxation began in space group P2/m with 12 atoms in the primitive cell, and ended within 0.03 Å of the higher symmetry of space group Cmmm.", "Spins are opposed in all of the Ir–Ir pairs at 4.99 Å and in all at 6.79 Å.", "This is the lowest state found from seven collinear starts. The list's distances and energies, per Ir, are from rougher runs with fewer k-points, on the structure relaxed from parallel spins. With the two compared states relaxed and with the full k-points, this state lies 26 meV per Ir below parallel spins. The list leaves out further states, from +2.9 up.", "Spin–orbit coupling takes the ground state's density of states at the Fermi level from 0.21 to 0.25 per eV per atom.", "With spin–orbit coupling, Ir's spin density can point many ways within each atom, and r²SCAN has no unique form for that. The run with it takes the locally collinear form, which follows the spin's direction at each point. The gap and Ir's spin can depend strongly on that choice, and on the code. The projected form, which is the DFT code's default and takes only the spin along one axis, tends to give narrower gaps, and the multicollinear form wider ones. None is known to be the most accurate.", "The integral of the spin density's size, whatever its direction, is 1.79 μB per formula unit with the coupling and 2.10 without it."]}}